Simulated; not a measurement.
{"formula": "ZrTaNb3", "space_group": "Cmcm", "property": "optical response and colour of a metal", "method": {"name": "r²SCAN", "program": "dft", "known_error": "In our tests on 21 metals, its reflectance near 633 nm missed the measured one by 4 percentage points in the median, but by 19 to 28 in copper, TiN and AuAl₂, and in an earlier test by 38 in VN."}, "notes": ["The spectrum is that of independent particles, without local fields or spin–orbit coupling. The free electrons' damping isn't calculated, but taken as 0.1 eV. The transitions between bands are smeared by 0.1 eV, and their lifetimes, which would smooth peaks and dips, are left out.", "A reflectance is a flat surface's at normal incidence, and the colour is that of its mirror reflection in daylight. They and ε are means over polarisations. The film is free-standing and has that mean ε, and the sunlight is AM1.5G. The sphere is far smaller than the wavelength, and a value for a range is a mean over photon energy. The dip is the lowest clear local minimum from 390 to 750 nm, and its place is only rough.", "The lowest plasmon is taken as the first energy at which ε₁ rises through zero with an ε₂ under 2, or under 5 if that zero is sharp. The strongest peak of energy loss can lie far higher. Over 8 eV ε₁ often grazes zero, so the plasmon can be many eV wide, and another zero could have counted. Its energy hasn't been tested against measurement."], "structure": {"cell": {"a": 4.7, "b": 16.944, "c": 4.744}, "sites": [["Zr", "4c", 0, 0.0535, 0.25], ["Ta", "4c", 0, 0.2496, 0.25], ["Nb", "4c", 0, 0.4438, 0.25], ["Nb", "4c", 0, 0.6546, 0.25], ["Nb", "4c", 0, 0.8459, 0.25]], "relaxed_in": "r²SCAN", "starting_structure": "a calculated one from the Alexandria database"}, "values": {"unscreened_plasma_energy_of_free_electrons_eV": 6.25, "least_unscreened_plasma_energy_over_polarisations_eV": 5.08, "polarisation_of_plasmon_and_onset": "along a", "lowest_plasmon_eV": 13.03, "interband_onset_eV": null, "reflectance_percent": {"450 nm": 51, "550 nm": 46, "633 nm": 57, "650 nm": 61}, "permittivity_at_633_nm": {"ε1": -5.6, "ε2": 11}, "dip_in_reflectance": {"wavelength_nm": 540, "reflectance_percent": 46}, "interband_ε2": {"0.5 eV": 117, "0.75 eV": 40, "1 eV": 24, "1.25 eV": 19, "1.5 eV": 14, "2 eV": 11, "3 eV": 17, "5 eV": 18}, "plasmonic_quality_−ε1/ε2_at_633_nm": 0.5, "colour_CIELAB": {"L*": 75, "a*": 6, "b*": -2, "C*": 7}, "sunlight_absorbed_by_an_opaque_piece_percent": 30, "daylight_through_a_10_nm_film_percent": 32, "width_of_hyperbolic_range_eV": 0.0, "absorption_of_a_small_sphere_in_water_um2_per_um3": {"400 to 700 nm": 16, "700 to 1350 nm": 3.4}, "mean_interband_ε2_from_800_to_2500_nm": 34}, "ground_state": {"method": "r²SCAN", "program": "dft", "energy_above_hull_meV_per_atom": 72, "magnetic_order": "none"}, "notes_on_the_results": {"notes": ["The free electrons' plasma energy is 6.25 eV (6.8 along a, 5.1 along b and 6.7 along c). The plasmon is given for light polarised along a, where the crystal conducts best. That polarisation's ε₁ first rises through zero at 2.21 eV, but with an ε₂ of 13 that is too damped to count as a plasmon. The lowest zero that is sharp, or has little loss, is the plasmon at 13.03 eV.", "Up to 8 eV, the mean ε₂ of the transitions between bands has local peaks of 17 at 2.8 eV and 20 at 4.7 eV. For light polarised along a, the ε₂ of the transitions between bands is already over 1 at 0.3 eV, the lowest energy that is looked at, so no onset is given. A clear window, in which it stays under 1 just above the plasmon, is looked for only where the plasmon lies under 5 eV.", "Between 0.5 and 5 eV, a small sphere of it in water absorbs with its most prominent peak at 3.92 eV, where its cross-section for each volume is 29 μm² per μm³ and ε is 0.16 + 13i for the polarisation that absorbs most. The sphere's plasmon needs ε₁ near −3.5 and a small ε₂.", "From 3.68 eV to 3.89 eV, ε₁ is negative for one polarisation and positive for another, and that is the widest of several such stretches. But to count as hyperbolic it has to be larger in size than ε₂ in both, and no such range is 0.05 eV wide. Within that stretch it comes nearest at 3.78 eV, where ε is 0.29 + 13i along a, 0.53 + 13i along b and −0.48 + 13i along c."]}, "run_times": {"this_property": ["r²SCAN single point with independent-particle optics (10 atoms, 336 k-points, 168-point k-mesh for the optics, 174 bands, k·p interpolation between the k-points): 3.0 min on 4 vCPUs (Intel Xeon)."]}}